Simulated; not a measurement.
{"material": "amorphous Sc₀.₇Al₀.₃O₁.₅ on Si", "family": "amorphous insulators on silicon, germanium and other cubic channels", "design": {"channel": "Si", "host": "Sc", "guest": "Al", "share": 0.3, "nitrogen": 0}, "what": "one periodic stack of amorphous Sc₀.₇Al₀.₃O₁.₅ and Si(001), with two interfaces", "formula": "Al15Sc35O91Si88", "method": "A stack is periodic, with two abrupt interfaces on Si(001), and has no native oxide, interlayer, hydrogen or fixed charge. The insulator has just enough extra anions to take the electrons of the faces' cut bonds. The insulator was melted and quenched between the faces by the learned potential PET-MAD, with every mass set to 25 u, under restraints that keep the channel whole, its back bonds free of anions, the anions apart and the film unpolarised. Then r²SCAN relaxed it for up to about eight steps at one k-point, with the channel's inner planes held, and lined up the two sides by the potentials at their atoms. The insulator's edges are medians over 6 cells of the glass alone, which PET-MAD quenched and r²SCAN relaxed. They are from PBE0 with 1/ε∞ of exact exchange, in one snapshot of PET-MAD's zero-point and 300 K vibrations. The channel's edges are HSE06's at r²SCAN's lattice, with the valence edge raised as spin–orbit coupling raises r²SCAN's. The code is our DFT code, but for the channel's lattice and spin–orbit shift and the glass's ε∞, which are VASP's.", "check_against_measurements": {"summary": "This method failed its check, against internal photoemission from one group on 12 channels and photoemission from seven groups on silicon. Between channels, a change in the insulator's conduction edge over the channel's valence edge was 0.68 eV off (root mean square), where 0.5 was allowed and predicting no change gives 0.70. A change of insulator was 0.69 eV off for electrons, against 0.64, and 0.87 for holes, against 0.92. Without silica, both were about twice as far off as predicting no change. Against internal photoemission, the conduction edges of insulators other than silica lay 0.5 eV too low on silicon, on average, and 0.5 eV too high on germanium. Barriers for holes were 0.7 eV too high on average, and Al₂O₃'s and HfO₂'s on silicon 0.9 to 2.3 eV too high. Nine of the alloy channels weren't compared, SiGe among them. The channel's gap, which the barrier for electrons subtracts, is unchecked, as are the density, the permittivity and the bonds.", "properties": {}}, "caveats": ["The potential feels no long-range field, and it sets where the ions near the interface end up, and so the interface's dipole. Melting eight pairs again in r²SCAN moved their mean barriers by up to 0.7 eV, and the standard errors leave that out.", "A stack has a gap if r²SCAN gives it over 0.3 eV at its one k-point. The others are averaged in, and the mean is unsound if they are the majority.", "By our own rule, a cell is partly crystallised if its cations' strongest Bragg peak is over half a perfect crystal's. Glassy ones have 0.15 to 0.4 of it, and some lie between.", "The hybrid's gaps of these glasses can miss those of real films by about 2 eV either way. Silica's is 9.9 eV against a measured 8.9 (Afanas'ev and Stesmans, 2000)."], "against_photoemission": "This very pair wasn't compared. In the check's Sc₂O₃ on Si, the insulator's conduction edge over the channel's valence edge is 0.33 eV below one group's measured value, and the barrier for holes is 0.51 eV above what follows from that group's gap of the insulator. This design may miss by another amount.", "this_stack": {"electron_barrier_ev": 1.389, "hole_barrier_ev": 3.792, "r2scan_gap_at_one_k_point_ev": 1.272}, "mean_of_all_stacks": {"electron_barrier_ev": 1.591, "hole_barrier_ev": 3.589, "percent_with_a_gap": 90.0}, "partly_crystallised": false, "strongest_bragg_peak_of_the_cations": 0.191, "mean_atom_of_the_channel_faces": {"bonds_to_insulator_anions": 2.062, "bonds_to_insulator_cations": 0.0, "bonds_along_the_face": 0.0, "share_with_under_four_bonds": 0.0}, "largest_force_left_ev_angstrom": 0.075, "quench_ps": 13.8, "structure_from_learned_potential": {"lattice_angstrom": [[10.88, 0.0, 0.0], [0.0, 10.88, 0.0], [0.0, 0.0, 31.103]], "sites_fractional": [["Si", 0.0332, 0.0174, 0.4351], ["Si", 0.226, 0.2542, 0.4385], ["Si", 0.9817, 0.4964, 0.4302], ["Si", 0.2676, 0.7724, 0.4392], ["Si", 0.4681, 0.9884, 0.4445], ["Si", 0.7815, 0.2654, 0.4344], ["Si", 0.4472, 0.4608, 0.4459], ["Si", 0.7323, 0.7395, 0.4414], ["Si", 0.1208, 0.3785, 0.3897], ["Si", 0.3685, 0.1303, 0.3967], ["Si", 0.1298, 0.871, 0.3923], ["Si", 0.3739, 0.6208, 0.3983], ["Si", 0.6137, 0.3718, 0.4011], ["Si", 0.8831, 0.121, 0.3913], ["Si", 0.6163, 0.8788, 0.3993], ["Si", 0.8659, 0.6381, 0.3927], ["Si", 0.9998, 0.2498, 0.3473], ["Si", 0.2524, 0.0029, 0.3502], ["Si", 1.0, 0.7508, 0.3494], ["Si", 0.2524, 0.5038, 0.3499], ["Si", 0.4997, 0.2477, 0.3523], ["Si", 0.746, 0.9958, 0.3519], ["Si", 0.5001, 0.7483, 0.3527], ["Si", 0.7427, 0.4979, 0.3527], ["Si", 0.125, 0.125, 0.3061], ["Si", 0.375, 0.375, 0.3061], ["Si", 0.125, 0.625, 0.3061], ["Si", 0.375, 0.875, 0.3061], ["Si", 0.625, 0.125, 0.3061], ["Si", 0.875, 0.375, 0.3061], ["Si", 0.625, 0.625, 0.3061], ["Si", 0.875, 0.875, 0.3061], ["Si", 0.0, 0.0, 0.2623], ["Si", 0.25, 0.25, 0.2623], ["Si", 0.0, 0.5, 0.2623], ["Si", 0.25, 0.75, 0.2623], ["Si", 0.5, 0.0, 0.2623], ["Si", 0.75, 0.25, 0.2623], ["Si", 0.5, 0.5, 0.2623], ["Si", 0.75, 0.75, 0.2623], ["Si", 0.125, 0.375, 0.2186], ["Si", 0.375, 0.125, 0.2186], ["Si", 0.125, 0.875, 0.2186], ["Si", 0.375, 0.625, 0.2186], ["Si", 0.625, 0.375, 0.2186], ["Si", 0.875, 0.125, 0.2186], ["Si", 0.625, 0.875, 0.2186], ["Si", 0.875, 0.625, 0.2186], ["Si", 0.0, 0.25, 0.1749], ["Si", 0.25, 0.0, 0.1749], ["Si", 0.0, 0.75, 0.1749], ["Si", 0.25, 0.5, 0.1749], ["Si", 0.5, 0.25, 0.1749], ["Si", 0.75, 0.0, 0.1749], ["Si", 0.5, 0.75, 0.1749], ["Si", 0.75, 0.5, 0.1749], ["Si", 0.125, 0.125, 0.1312], ["Si", 0.375, 0.375, 0.1312], ["Si", 0.125, 0.625, 0.1312], ["Si", 0.375, 0.875, 0.1312], ["Si", 0.625, 0.125, 0.1312], ["Si", 0.875, 0.375, 0.1312], ["Si", 0.625, 0.625, 0.1312], ["Si", 0.875, 0.875, 0.1312], ["Si", 0.006, 0.9959, 0.0874], ["Si", 0.2564, 0.2461, 0.0862], ["Si", 0.0031, 0.4965, 0.0872], ["Si", 0.2537, 0.7474, 0.0852], ["Si", 0.502, 0.0006, 0.0847], ["Si", 0.7502, 0.2486, 0.0848], ["Si", 0.4999, 0.4978, 0.0851], ["Si", 0.7515, 0.7502, 0.0901], ["Si", 0.1347, 0.3755, 0.0433], ["Si", 0.3793, 0.1247, 0.0377], ["Si", 0.133, 0.8758, 0.041], ["Si", 0.3743, 0.6213, 0.0388], ["Si", 0.6274, 0.3756, 0.0389], ["Si", 0.8811, 0.1183, 0.0437], ["Si", 0.6385, 0.8754, 0.0443], ["Si", 0.8715, 0.6234, 0.0477], ["Si", 0.0231, 0.2321, 0.0037], ["Si", 0.2279, 0.0251, 0.9928], ["Si", 0.9903, 0.7515, 0.0048], ["Si", 0.2693, 0.4723, 0.992], ["Si", 0.486, 0.2707, 0.9926], ["Si", 0.794, 0.9644, 0.9984], ["Si", 0.5269, 0.7377, 0.0027], ["Si", 0.7311, 0.5322, 0.9985], ["O", 0.5731, 0.9948, 0.8904], ["Al", 0.6446, 0.8339, 0.682], ["O", 0.4641, 0.1134, 0.7063], ["O", 0.4966, 0.8151, 0.8132], ["Al", 0.1054, 0.6312, 0.514], ["O", 0.8922, 0.8543, 0.9861], ["Sc", 0.2114, 0.5696, 0.7265], ["O", 0.322, 0.9151, 0.7638], ["O", 0.4457, 0.2694, 0.849], ["Sc", 0.7272, 0.2899, 0.6614], ["O", 0.9666, 0.3028, 0.9619], ["Sc", 0.2758, 0.1714, 0.6047], ["O", 0.3384, 0.3556, 0.4565], ["O", 0.5715, 0.7615, 0.5354], ["O", 0.8036, 0.8127, 0.4806], ["O", 0.4541, 0.4989, 0.4969], ["Al", 0.529, 0.0918, 0.5437], ["O", 0.2384, 0.6353, 0.6676], ["O", 0.5658, 0.6045, 0.7463], ["Sc", 0.0971, 0.7747, 0.6706], ["O", 0.7336, 0.4264, 0.7957], ["Sc", 0.2903, 0.609, 0.6045], ["Sc", 0.9748, 0.4949, 0.9374], ["O", 0.998, 0.7177, 0.5432], ["O", 0.2028, 0.5496, 0.549], ["Al", 0.9271, 0.5221, 0.6607], ["Al", 0.8415, 0.7536, 0.5308], ["Sc", 0.9224, 0.6138, 0.7656], ["O", 0.6867, 0.0017, 0.6777], ["Sc", 0.6514, 0.0663, 0.7403], ["O", 0.123, 0.9247, 0.7113], ["O", 0.0157, 0.1083, 0.8776], ["Sc", 0.368, 0.6769, 0.8371], ["Sc", 0.1445, 0.8205, 0.7711], ["O", 0.4778, 0.3286, 0.7602], ["Sc", 0.5631, 0.4686, 0.7902], ["O", 0.949, 0.9121, 0.6418], ["Sc", 0.5997, 0.5947, 0.5208], ["O", 0.1527, 0.107, 0.4479], ["O", 0.7458, 0.2261, 0.7216], ["O", 0.9207, 0.4062, 0.5564], ["Al", 0.6745, 0.5595, 0.7048], ["O", 0.476, 0.8459, 0.6847], ["O", 0.5613, 0.2453, 0.6335], ["O", 0.8139, 0.9045, 0.8617], ["O", 0.054, 0.9275, 0.8145], ["Sc", 0.2959, 0.3947, 0.532], ["O", 0.3273, 0.9852, 0.856], ["O", 0.3957, 0.4581, 0.589], ["Sc", 0.1269, 0.1127, 0.5194], ["Sc", 0.7762, 0.9907, 0.616], ["Al", 0.5225, 0.8319, 0.5805], ["O", 0.7101, 0.6914, 0.6779], ["O", 0.1783, 0.2803, 0.5665], ["O", 0.7752, 0.0136, 0.7839], ["O", 0.6228, 0.6309, 0.9855], ["O", 0.4791, 0.825, 0.9649], ["Sc", 0.699, 0.8528, 0.8043], ["Al", 0.159, 0.3032, 0.6803], ["O", 0.0447, 0.4036, 0.6568], ["Sc", 0.3265, 0.4129, 0.8692], ["O", 0.2115, 0.4984, 0.9437], ["Sc", 0.4635, 0.7714, 0.7445], ["O", 0.9637, 0.1667, 0.5444], ["O", 0.9889, 0.9972, 0.4852], ["O", 0.2225, 0.0234, 0.562], ["O", 0.1483, 0.2889, 0.4876], ["Al", 0.4254, 0.213, 0.7952], ["O", 0.5338, 0.2256, 0.9457], ["O", 0.4421, 0.2314, 0.5562], ["O", 0.7549, 0.1557, 0.8782], ["O", 0.1153, 0.1748, 0.7151], ["O", 0.1191, 0.1279, 0.9844], ["O", 0.6887, 0.0752, 0.5597], ["Sc", 0.9594, 0.7736, 0.8527], ["O", 0.0591, 0.6824, 0.726], ["O", 0.9626, 0.207, 0.7888], ["O", 0.6053, 0.4249, 0.6851], ["O", 0.818, 0.436, 0.6299], ["O", 0.8627, 0.164, 0.6364], ["O", 0.5162, 0.0487, 0.4893], ["O", 0.7968, 0.2108, 0.4836], ["Sc", 0.8324, 0.0535, 0.5188], ["O", 0.0522, 0.6624, 0.969], ["Al", 0.5176, 0.3463, 0.5889], ["O", 0.6327, 0.8625, 0.7428], ["O", 0.5186, 0.0772, 0.7953], ["Sc", 0.4637, 0.3005, 0.694], ["O", 0.8041, 0.4998, 0.9551], ["O", 0.2832, 0.1603, 0.7759], ["O", 0.4596, 0.5222, 0.8412], ["O", 0.6397, 0.4246, 0.5641], ["O", 0.8584, 0.8842, 0.5661], ["O", 0.025, 0.522, 0.4805], ["O", 0.631, 0.8666, 0.6208], ["Al", 0.735, 0.998, 0.898], ["Sc", 0.4935, 0.0082, 0.6523], ["Sc", 0.066, 0.4964, 0.8406], ["O", 0.8181, 0.7199, 0.8028], ["O", 0.3044, 0.0081, 0.6451], ["Sc", 0.9187, 0.0565, 0.8213], ["O", 0.8417, 0.5095, 0.7126], ["O", 0.0885, 0.8366, 0.8957], ["O", 0.3008, 0.6767, 0.7697], ["O", 0.1946, 0.719, 0.4798], ["Sc", 0.2737, 0.0516, 0.7206], ["O", 0.1468, 0.8119, 0.6073], ["O", 0.1062, 0.1708, 0.6358], ["Al", 0.2785, 0.908, 0.5979], ["O", 0.3098, 0.2842, 0.6583], ["O", 0.8819, 0.3822, 0.4437], ["O", 0.3761, 0.7708, 0.5945], ["O", 0.0004, 0.6175, 0.888], ["Sc", 0.0066, 0.0646, 0.6744], ["O", 0.2081, 0.3911, 0.7271], ["O", 0.657, 0.6237, 0.4608], ["Sc", 0.1729, 0.6804, 0.9144], ["Sc", 0.9618, 0.3305, 0.5032], ["Sc", 0.5675, 0.1801, 0.8865], ["Sc", 0.9127, 0.2334, 0.904], ["Sc", 0.1568, 0.9929, 0.8817], ["O", 0.9701, 0.6638, 0.6356], ["O", 0.2288, 0.5714, 0.8618], ["O", 0.0575, 0.6793, 0.8076], ["Sc", 0.849, 0.3359, 0.7627], ["O", 0.4593, 0.9869, 0.5809], ["O", 0.7736, 0.6191, 0.5499], ["O", 0.3781, 0.372, 0.9805], ["O", 0.0017, 0.4492, 0.7797], ["O", 0.2667, 0.9903, 0.943], ["Sc", 0.4175, 0.9064, 0.9141], ["O", 0.1977, 0.3547, 0.8314], ["O", 0.7632, 0.0201, 0.9518], ["O", 0.3669, 0.8782, 0.4548], ["Al", 0.7873, 0.478, 0.5759], ["Sc", 0.1349, 0.2773, 0.776], ["Al", 0.4129, 0.9595, 0.8097], ["O", 0.9678, 0.3879, 0.8822], ["Sc", 0.9902, 0.2804, 0.6024], ["Al", 0.9844, 0.7967, 0.5962], ["O", 0.3412, 0.7524, 0.8944]]}, "structure_after_r2scan": {"lattice_angstrom": [[10.88, 0.0, 0.0], [0.0, 10.88, 0.0], [0.0, 0.0, 31.103]], "sites_fractional": [["Si", 0.028, 0.0188, 0.4333], ["Si", 0.2226, 0.2559, 0.4383], ["Si", 0.979, 0.4964, 0.43], ["Si", 0.2647, 0.7747, 0.4387], ["Si", 0.4655, 0.9887, 0.4437], ["Si", 0.7784, 0.2666, 0.4341], ["Si", 0.444, 0.4619, 0.4455], ["Si", 0.7307, 0.7418, 0.4408], ["Si", 0.1179, 0.3799, 0.3898], ["Si", 0.3657, 0.1316, 0.3972], ["Si", 0.1267, 0.8719, 0.3918], ["Si", 0.3715, 0.6219, 0.3985], ["Si", 0.6105, 0.3726, 0.4016], ["Si", 0.8786, 0.1233, 0.3908], ["Si", 0.6135, 0.88, 0.3994], ["Si", 0.8649, 0.6395, 0.3929], ["Si", 0.9993, 0.2499, 0.3472], ["Si", 0.2514, 0.0031, 0.35], ["Si", 0.9996, 0.7499, 0.3489], ["Si", 0.2515, 0.5036, 0.3499], ["Si", 0.4986, 0.2471, 0.3522], ["Si", 0.7444, 0.995, 0.3514], ["Si", 0.499, 0.7478, 0.3525], ["Si", 0.7425, 0.4974, 0.3528], ["Si", 0.125, 0.125, 0.3061], ["Si", 0.375, 0.375, 0.3061], ["Si", 0.125, 0.625, 0.3061], ["Si", 0.375, 0.875, 0.3061], ["Si", 0.625, 0.125, 0.3061], ["Si", 0.875, 0.375, 0.3061], ["Si", 0.625, 0.625, 0.3061], ["Si", 0.875, 0.875, 0.3061], ["Si", 0.0, 0.0, 0.2623], ["Si", 0.25, 0.25, 0.2623], ["Si", 0.0, 0.5, 0.2623], ["Si", 0.25, 0.75, 0.2623], ["Si", 0.5, 0.0, 0.2623], ["Si", 0.75, 0.25, 0.2623], ["Si", 0.5, 0.5, 0.2623], ["Si", 0.75, 0.75, 0.2623], ["Si", 0.125, 0.375, 0.2186], ["Si", 0.375, 0.125, 0.2186], ["Si", 0.125, 0.875, 0.2186], ["Si", 0.375, 0.625, 0.2186], ["Si", 0.625, 0.375, 0.2186], ["Si", 0.875, 0.125, 0.2186], ["Si", 0.625, 0.875, 0.2186], ["Si", 0.875, 0.625, 0.2186], ["Si", 0.0, 0.25, 0.1749], ["Si", 0.25, 0.0, 0.1749], ["Si", 0.0, 0.75, 0.1749], ["Si", 0.25, 0.5, 0.1749], ["Si", 0.5, 0.25, 0.1749], ["Si", 0.75, 0.0, 0.1749], ["Si", 0.5, 0.75, 0.1749], ["Si", 0.75, 0.5, 0.1749], ["Si", 0.125, 0.125, 0.1312], ["Si", 0.375, 0.375, 0.1312], ["Si", 0.125, 0.625, 0.1312], ["Si", 0.375, 0.875, 0.1312], ["Si", 0.625, 0.125, 0.1312], ["Si", 0.875, 0.375, 0.1312], ["Si", 0.625, 0.625, 0.1312], ["Si", 0.875, 0.875, 0.1312], ["Si", 0.0041, 0.9977, 0.0877], ["Si", 0.2555, 0.247, 0.0865], ["Si", 0.002, 0.4974, 0.0877], ["Si", 0.2533, 0.7478, 0.0855], ["Si", 0.5015, 0.0012, 0.0851], ["Si", 0.7487, 0.2497, 0.0851], ["Si", 0.4989, 0.4983, 0.0849], ["Si", 0.7504, 0.7512, 0.0902], ["Si", 0.1323, 0.3765, 0.0438], ["Si", 0.3788, 0.1259, 0.0381], ["Si", 0.1312, 0.8764, 0.042], ["Si", 0.373, 0.6226, 0.0386], ["Si", 0.626, 0.3759, 0.0386], ["Si", 0.8785, 0.1204, 0.0438], ["Si", 0.6363, 0.8766, 0.0445], ["Si", 0.8711, 0.6239, 0.0481], ["Si", 0.0229, 0.2322, 0.0043], ["Si", 0.2261, 0.0257, 0.9954], ["Si", 0.987, 0.7553, 0.0059], ["Si", 0.2656, 0.4735, 0.993], ["Si", 0.4815, 0.2732, 0.993], ["Si", 0.7908, 0.9667, 0.9994], ["Si", 0.5281, 0.737, 0.0029], ["Si", 0.7315, 0.5322, 0.9995], ["O", 0.5693, 0.9997, 0.8901], ["Al", 0.6415, 0.8386, 0.6825], ["O", 0.4617, 0.1156, 0.706], ["O", 0.492, 0.8204, 0.814], ["Al", 0.1023, 0.6335, 0.5131], ["O", 0.8888, 0.857, 0.987], ["Sc", 0.2109, 0.5752, 0.726], ["O", 0.3173, 0.9205, 0.7647], ["O", 0.4399, 0.2737, 0.8489], ["Sc", 0.7236, 0.2945, 0.661], ["O", 0.968, 0.3023, 0.9619], ["Sc", 0.2702, 0.1755, 0.604], ["O", 0.3333, 0.3585, 0.4568], ["O", 0.5729, 0.7634, 0.5355], ["O", 0.8001, 0.8157, 0.4805], ["O", 0.4519, 0.4993, 0.4968], ["Al", 0.5257, 0.0937, 0.5429], ["O", 0.2368, 0.6392, 0.667], ["O", 0.5632, 0.6083, 0.747], ["Sc", 0.0956, 0.7782, 0.6697], ["O", 0.7217, 0.4185, 0.7971], ["Sc", 0.2874, 0.6124, 0.6034], ["Sc", 0.9764, 0.4978, 0.9387], ["O", 0.9945, 0.7186, 0.5429], ["O", 0.2011, 0.5535, 0.5481], ["Al", 0.922, 0.5243, 0.6602], ["Al", 0.8375, 0.7547, 0.5304], ["Sc", 0.9219, 0.6205, 0.7646], ["O", 0.686, 0.0041, 0.6782], ["Sc", 0.6465, 0.0701, 0.7404], ["O", 0.1205, 0.9286, 0.7105], ["O", 0.0127, 0.1107, 0.8782], ["Sc", 0.362, 0.6806, 0.8373], ["Sc", 0.1397, 0.827, 0.7702], ["O", 0.4682, 0.3322, 0.7598], ["Sc", 0.5552, 0.47, 0.7901], ["O", 0.9477, 0.9139, 0.6413], ["Sc", 0.5975, 0.5959, 0.5198], ["O", 0.1488, 0.1071, 0.4466], ["O", 0.7394, 0.2301, 0.7212], ["O", 0.9133, 0.4015, 0.5561], ["Al", 0.671, 0.5639, 0.7049], ["O", 0.4729, 0.8494, 0.6857], ["O", 0.5578, 0.25, 0.6334], ["O", 0.8093, 0.9081, 0.8621], ["O", 0.0411, 0.9285, 0.8112], ["Sc", 0.2921, 0.397, 0.531], ["O", 0.3218, 0.991, 0.8573], ["O", 0.3918, 0.4605, 0.5893], ["Sc", 0.1222, 0.1045, 0.5165], ["Sc", 0.7737, 0.9935, 0.6155], ["Al", 0.5209, 0.8349, 0.5798], ["O", 0.7074, 0.6967, 0.6788], ["O", 0.1729, 0.2914, 0.5691], ["O", 0.7676, 0.0196, 0.7852], ["O", 0.6248, 0.6315, 0.9855], ["O", 0.4828, 0.8224, 0.9639], ["Sc", 0.695, 0.8576, 0.8051], ["Al", 0.1528, 0.3065, 0.6803], ["O", 0.0361, 0.4024, 0.6564], ["Sc", 0.323, 0.417, 0.8692], ["O", 0.2033, 0.5014, 0.9453], ["Sc", 0.4612, 0.7758, 0.7454], ["O", 0.9635, 0.1643, 0.5435], ["O", 0.9855, 0.9958, 0.4841], ["O", 0.22, 0.0276, 0.5619], ["O", 0.15, 0.2838, 0.4891], ["Al", 0.4178, 0.2172, 0.7953], ["O", 0.5281, 0.2273, 0.9455], ["O", 0.4374, 0.2327, 0.5564], ["O", 0.7518, 0.1596, 0.8789], ["O", 0.1085, 0.1786, 0.7147], ["O", 0.1189, 0.1285, 0.9846], ["O", 0.6854, 0.076, 0.5597], ["Sc", 0.9561, 0.778, 0.8521], ["O", 0.0589, 0.6878, 0.7254], ["O", 0.957, 0.2112, 0.7892], ["O", 0.6015, 0.4285, 0.6862], ["O", 0.8092, 0.4437, 0.6297], ["O", 0.8598, 0.1659, 0.6363], ["O", 0.513, 0.0502, 0.4888], ["O", 0.7941, 0.21, 0.4834], ["Sc", 0.8288, 0.0539, 0.5174], ["O", 0.0473, 0.6697, 0.9685], ["Al", 0.5132, 0.3489, 0.5882], ["O", 0.6297, 0.8674, 0.7435], ["O", 0.5109, 0.0822, 0.7953], ["Sc", 0.4602, 0.3024, 0.6936], ["O", 0.8049, 0.4964, 0.9561], ["O", 0.2765, 0.1652, 0.7753], ["O", 0.4532, 0.526, 0.8407], ["O", 0.635, 0.4261, 0.5633], ["O", 0.8547, 0.8842, 0.5663], ["O", 0.0248, 0.5201, 0.4805], ["O", 0.6257, 0.8712, 0.6213], ["Al", 0.731, 0.0021, 0.8986], ["Sc", 0.4895, 0.0092, 0.6518], ["Sc", 0.0621, 0.5013, 0.8407], ["O", 0.816, 0.7249, 0.8018], ["O", 0.3021, 0.0096, 0.6446], ["Sc", 0.9144, 0.0599, 0.8218], ["O", 0.8377, 0.5125, 0.7127], ["O", 0.0874, 0.8415, 0.8936], ["O", 0.2989, 0.681, 0.7699], ["O", 0.1902, 0.7233, 0.4795], ["Sc", 0.2697, 0.0566, 0.7204], ["O", 0.1452, 0.8134, 0.606], ["O", 0.1033, 0.1697, 0.6354], ["Al", 0.2767, 0.9107, 0.597], ["O", 0.304, 0.2841, 0.6593], ["O", 0.8795, 0.3825, 0.4443], ["O", 0.375, 0.7738, 0.5944], ["O", 0.9968, 0.6222, 0.8878], ["Sc", 0.0021, 0.0676, 0.6737], ["O", 0.1982, 0.3971, 0.727], ["O", 0.6564, 0.6251, 0.4605], ["Sc", 0.1689, 0.6852, 0.9149], ["Sc", 0.9615, 0.3296, 0.5028], ["Sc", 0.5642, 0.185, 0.8863], ["Sc", 0.9102, 0.2381, 0.9045], ["Sc", 0.1569, 0.0006, 0.8868], ["O", 0.9683, 0.6661, 0.6359], ["O", 0.2253, 0.5748, 0.8628], ["O", 0.0561, 0.6825, 0.8071], ["Sc", 0.8421, 0.3393, 0.7632], ["O", 0.4562, 0.989, 0.5803], ["O", 0.7713, 0.6191, 0.5492], ["O", 0.3742, 0.3745, 0.98], ["O", 0.9916, 0.454, 0.7806], ["O", 0.2655, 0.9882, 0.9454], ["Sc", 0.417, 0.9082, 0.9153], ["O", 0.1951, 0.3605, 0.8303], ["O", 0.7589, 0.0221, 0.9525], ["O", 0.3633, 0.8803, 0.4552], ["Al", 0.7827, 0.4784, 0.5751], ["Sc", 0.1279, 0.2819, 0.7758], ["Al", 0.4074, 0.9642, 0.811], ["O", 0.9699, 0.3917, 0.8829], ["Sc", 0.991, 0.279, 0.6009], ["Al", 0.9818, 0.7976, 0.5956], ["O", 0.3365, 0.7572, 0.8944]]}, "definitions": "The barrier for holes is the channel's valence edge less the insulator's, and that for electrons is the insulator's conduction edge less the channel's. By our own rule, the glass's valence edge passes over one filled level for every 20 anions, which in oxides usually puts it 0.2 to 0.7 eV under the highest, and with nitrogen can put it further. Its conduction edge passes over up to as many empty levels that are spread over fewer than ten atoms.", "run_times": ["r²SCAN and HSE06 on the channel's crystal in our DFT code (8 atoms): 26 s on 16 vCPUs (Intel Xeon).", "melt, quench and vibrations of the glass with PET-MAD, 6 runs (110 atoms): 3,512 to 3,776 s each on 4 vCPUs (AMD EPYC).", "r²SCAN relaxation of the glass in our DFT code, 6 runs (110 atoms): 151 to 468 s each on 16 vCPUs (AMD EPYC).", "levels of the glass in our DFT code, once with HSE06 and twice with dielectric-dependent PBE0, 6 runs (110 atoms): 297 to 659 s each on 16 vCPUs (AMD EPYC, Intel Xeon).", "melt and quench of the insulator on the channel with PET-MAD, 10 runs (229 atoms): 664 to 1,598 s each on 16 vCPUs (AMD EPYC, Intel Xeon).", "r²SCAN relaxation of the stack in our DFT code, 10 runs (229 atoms): 107 to 351 s each on 16 vCPUs (AMD EPYC, Intel Xeon)."]}